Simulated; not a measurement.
{"formula": "K2PrNdSe4", "space_group": "P2/m", "property": "orbital make-up of the electronic states", "method": {"name": "r²SCAN+rVV10, with Löwdin's projections of the states", "program": "our DFT code", "known_error": "In our tests on 61 crystals, our DFT code and VASP agreed within 0.05 eV on a centre and 1 point on a share nine times in ten, but another choice of orbitals often changes a share by 10 to 60% of itself, and typically moves a centre by 0.1 eV, or by 0.3 for an early metal's d and 0.7 for a metal's p."}, "notes": ["Our DFT code projects the states on free atoms' orbitals, made orthogonal by Löwdin's method, and our own script averages over energy, so counts and shares are approximate.", "A shell's centre is the mean energy of the middle 80% of its filled states, over all its element's atoms, and its marks are the means around their 10% and 90% points. Its count includes its share of the bonds, so a formally empty shell has one too.", "Energies are from the valence-band top, and states are counted down to −17 eV. A shell may have gaps between its marks, so its centre is a mean and needn't be a level. Weight in a distant band can pull a mark far out, and the centre too.", "The shares of the highest filled and the lowest empty state are means over any states that are degenerate with them. Those within 0.3 eV can differ, since a flatter band nearby can outweigh that state.", "The rest of the states lies in shells that aren't named, such as most elements' outer s, or in no orbital, as between the atoms. Most metals' empty p shells aren't projected on, so their neighbours' counts and shares take in part of that weight.", "The d shells of Pr and Nd are wide enough to take in part of the neighbours' states, so their weight in the filled states can be too high.", "These states are calculated without spin–orbit coupling, which would split Se 4p.", "The remaining notes are on the crystal's structure and ground state.", "Pr and Nd are calculated as trivalent, with their 4f electrons held in the core, so those moments and levels are left out. Their PAW files are pslibrary's, regenerated with an added f projector that was set by agreement with VASP.", "The gap in r²SCAN+rVV10 is usually too narrow, but the 4f levels that are left out, above all Pr's and Tb's, can really lie inside a wide gap, and make the real one narrower still."], "structure": {"cell": {"a": 7.498, "b": 4.329, "c": 7.975, "beta": 108.29}, "sites": [["K", "1a", 0, 0, 0], ["K", "1e", 0.5, 0.5, 0], ["Pr", "1f", 0, 0.5, 0.5], ["Nd", "1g", 0.5, 0, 0.5], ["Se", "2m", 0.2405, 0, 0.7157], ["Se", "2n", 0.2633, 0.5, 0.2852]], "relaxed_in": "r²SCAN+rVV10", "starting_structure": "a calculated one from the Alexandria database"}, "values": {"filled_shells": {"K 3p": {"electrons_per_atom": 6.0, "centre_eV": -12.96, "lower_mark_eV": -13.1, "upper_mark_eV": -12.7}, "Pr 5d": {"electrons_per_atom": 1.8, "centre_eV": null, "lower_mark_eV": null, "upper_mark_eV": -1.0}, "Nd 5d": {"electrons_per_atom": 1.8, "centre_eV": null, "lower_mark_eV": null, "upper_mark_eV": -1.1}, "Se 4p": {"electrons_per_atom": 4.9, "centre_eV": -1.34, "lower_mark_eV": -2.3, "upper_mark_eV": -0.5}}, "shares_within_0.3_eV_of_the_valence_band_top_percent": {"Se 4p": 95, "Pr 5d": 1, "Nd 5d": 1, "the rest": 2}, "shares_within_0.3_eV_of_the_conduction_band_bottom_percent": {"Pr 5d": 40, "Nd 5d": 38, "Se 4p": 9, "the rest": 13}, "shares_of_the_highest_filled_state_percent": {"Se 4p": 99, "the rest": 1}, "shares_of_the_lowest_empty_state_percent": {"Nd 5d": 44, "Pr 5d": 35, "Se 4p": 7, "the rest": 13}}, "ground_state": {"method": "r²SCAN+rVV10", "program": "our DFT code", "energy_above_hull_meV_per_atom": 0, "magnetic_order_without_4f_moments": "none"}, "notes_on_the_results": {"notes": ["Part of Pr 5d lies far down, among the s bands, which pull its lower mark down to −9.4 eV, and can pull its centre too, which comes out at −2.26 eV, so neither is given as a value.", "Part of Nd 5d lies far down, among the s bands, which pull its lower mark down to −9.4 eV, and can pull its centre too, which comes out at −2.26 eV, so neither is given as a value.", "The highest energy at which K 3p holds most of the states is −12.85 eV, and the next band begins 0.95 eV above that."]}, "run_times": {"this_property": ["Our DFT code, r²SCAN+rVV10 single point with density of states (8 atoms, 96 k-points, 832-point k-mesh for the density of states): 40 s on 16 vCPUs (Intel Xeon)."]}}